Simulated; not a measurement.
{"formula": "ScFeB2", "space_group": "Pnma", "property": "electric field gradients and quadrupole couplings", "method": {"name": "r²SCAN", "program": "dft", "known_error": "In our tests on 74 crystals, none a known magnet or with a U, 83 quadrupole couplings lay typically 10% from the measured ones, but small ones can be far off, and in four salts with nearly degenerate d orbitals Fe's Mössbauer splittings were mostly 1.6 to 3 times too large."}, "notes": ["The gradients are for atoms at rest. Vzz is the tensor's principal value of largest size. A coupling is the size of eQVzz/h, for the isotope's tabulated quadrupole moment Q (Stone, IAEA, INDC(NDS)-0833, 2021).", "The gradients are those of the magnetic state, whose order, uneven filling of the orbitals or slight distortion can give a site a gradient or an asymmetry that the structure's symmetry forbids. Where it makes a site's atoms differ, the largest is given. An NQR line leaves out the hyperfine field of that order, which would split it.", "The remaining notes are on the crystal's structure and ground state.", "r²SCAN puts the magnetic metals Cr, Fe and Co too low in energy beside many of their compounds, so one that has been made can seem unstable, most of all where that element is among its competing phases.", "r²SCAN can give a metal moments that are too large, or that the real one lacks, and can choose the wrong order."], "caution": "Some of these results are doubtful; see the notes after them.", "structure": {"cell": {"a": 5.519, "b": 5.003, "c": 5.898}, "sites": [["Sc", "4c", 0.0068, 0.25, 0.1622], ["Fe", "4c", 0.1803, 0.25, 0.6815], ["B", "8d", 0.1371, 0.5785, 0.4608]], "relaxed_in": "r²SCAN", "starting_structure": "a calculated one from the Alexandria database"}, "values": {"sites": {"Sc": {"Vzz_1e21_V_per_m2": -1.77, "asymmetry": 0.71, "isotope": "45Sc", "quadrupole_coupling_size_MHz": 9.44, "highest_NQR_line_MHz": 1.91}, "Fe": {"Vzz_1e21_V_per_m2": 2.6, "asymmetry": 0.35}, "B": {"Vzz_1e21_V_per_m2": -0.44, "asymmetry": 0.32, "Vzz_axis": "at 25° to its shortest bond (to B)", "isotope": "11B", "quadrupole_coupling_size_MHz": 0.436, "highest_NQR_line_MHz": 0.222}}}, "ground_state": {"method": "r²SCAN", "program": "dft", "energy_above_hull_meV_per_atom": 89, "magnetic_order": "ferromagnetic"}, "notes_on_the_results": {"notes": ["By Löwdin's projections, B's p orbital along the axis of Vzz holds 0.91 electrons, and the two across it 0.93 each on average. These counts move charge from anions to cations, so they compare only between sites with like neighbours, and to about 0.03 electron. In our tests an imbalance of under 0.2 electron followed the gradient poorly.", "At Sc and Fe, a coarser mesh of k-points may change the gradient by up to a quarter, or by 0.04 × 10²¹ V/m² where it is small."]}, "run_times": {"this_property": ["r²SCAN single point with electric field gradients, 2 runs (16 atoms, spin-polarised): 20 s (504 k-points) and 1.7 min (1,152 k-points) on 16 vCPUs.", "r²SCAN single point (16 atoms, 504 k-points, spin-polarised): 36 s on 16 vCPUs (AMD EPYC).", "Together these used 42 vCPU-minutes."]}}